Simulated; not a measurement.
{"formula": "Gd3InO6", "space_group": "R-3", "property": "band gap", "method": {"name": "HSE06, without phonons or spin–orbit coupling", "program": "dft"}, "notes": ["HSE06's band edges were sought on its k-mesh, at points where the ground state's bands lie at or near their edges, and where its own levels pointed to a narrower gap. So a place that symmetry doesn't fix is usually taken from those bands, and is only rough.", "HSE06 with spin–orbit coupling isn't set up here for magnets.", "Spin–orbit coupling, which is left out, may change this gap.", "Coordinates of k are in the reciprocal axes of the conventional cell.", "The remaining notes are on the crystal's structure and ground state.", "r²SCAN can choose the wrong magnetic order, or give one to a crystal that really has none."], "caution": "The crystal's structure or ground state is in some doubt; see the notes after the results.", "values": {"band_gap_eV": 4.97, "gap_type": "indirect", "valence_top_at": "near k = (0, 0, 1.35)", "conduction_bottom_at": "Γ", "least_direct_gap_eV": 5.2, "least_direct_gap_at": "Γ", "band_gap_with_spin_orbit_eV": null}, "structure": {"cell": {"a": 9.666, "c": 11.167}, "sites": [["Gd", "18f", 0.0404, 0.2665, 0.2062], ["In", "3a", 0, 0, 0], ["In", "3b", 0, 0, 0.5], ["O", "18f", 0.0281, 0.1864, 0.8771], ["O", "18f", 0.0276, 0.2117, 0.4033]], "relaxed_in": "r²SCAN", "starting_structure": "a calculated one from the Materials Project"}, "ground_state": {"method": "r²SCAN", "program": "dft", "energy_above_hull_meV_per_atom": 8, "band_gap_eV": 3.88, "magnetic_order": "antiferromagnetic"}, "notes_on_the_results": {"notes": ["The remaining notes are on the crystal's structure and ground state.", "Learned potentials relaxed some other structures of this formula and put them higher, and DFT didn't calculate them, so one may still be lower."], "on_the_method": {"known_error": "In our tests on crystals other than halides to which it gave 4 to 6 eV, HSE06 missed 14 measured band gaps by 0.4 eV on average, nearly always too narrow, and 28 edges of absorption by as much, either way."}}, "run_times": {"this_property": ["HSE06 single point with band energies (20 atoms, 3×3×3 k-mesh, bands at 2 k-points, spin-polarised): 81 s on 16 vCPUs (AMD EPYC)."]}}